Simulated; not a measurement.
{"formula": "Na3Y2MnSe6", "space_group": "C2/m", "property": "orbital make-up of the electronic states", "method": {"name": "r²SCAN, with Löwdin's projections of the states", "program": "our DFT code", "known_error": "In our tests on 61 crystals, our DFT code and VASP agreed within 0.05 eV on a centre and 1 point on a share nine times in ten, but another choice of orbitals often changes a share by 10 to 60% of itself, and typically moves a centre by 0.1 eV, or by 0.3 for an early metal's d and 0.7 for a metal's p."}, "notes": ["Our DFT code projects the states on free atoms' orbitals, made orthogonal by Löwdin's method, and our own script averages over energy, so counts and shares are approximate.", "A shell's centre is the mean energy of the middle 80% of its filled states, over all its element's atoms, and its marks are the means around their 10% and 90% points. Its count includes its share of the bonds, so a formally empty shell has one too.", "Energies are from the Fermi level, and states are counted down to −12 eV, or −17 for Y 4d and Se 4p. A shell may have gaps between its marks, so its centre is a mean and needn't be a level. Weight in a distant band can pull a mark far out, and the centre too.", "Densities of states are of both spins, and are converged to about 5%, except beside narrow peaks and in dips. Those at the Fermi level are averaged over about 0.1 eV, so beside a steep edge they take in its tail.", "The rest of the states lies in shells that aren't named, such as most elements' outer s, or in no orbital, as between the atoms. Most metals' empty p shells aren't projected on, so their neighbours' counts and shares take in part of that weight.", "The d shell of Y is wide enough to take in part of the neighbours' states, so its weight in the filled states and at the Fermi level can be too high.", "These states are calculated without spin–orbit coupling, which would split Se 4p.", "The remaining notes are on the crystal's structure and ground state.", "Without a U, r²SCAN can turn an insulating sulfide or selenide with moments into a metal, as r²SCAN did GaV₄S₈ in our tests, though most such metals had no gap in HSE06 either.", "r²SCAN can give a metal moments that are too large, or that the real one lacks, and can choose the wrong order."], "structure": {"cell": {"a": 6.941, "b": 12.164, "c": 7.277, "beta": 108.19}, "sites": [["Na", "2a", 0, 0, 0], ["Na", "4g", 0, 0.331, 0], ["Y", "4h", 0, 0.1688, 0.5], ["Mn", "2d", 0, 0.5, 0.5], ["Se", "4i", 0.2682, 0, 0.7144], ["Se", "8j", 0.2374, 0.3412, 0.7293]], "relaxed_in": "r²SCAN", "starting_structure": "a calculated one from the Alexandria database"}, "values": {"filled_shells": {"Y 4d": {"electrons_per_atom": 1.8, "centre_eV": null, "lower_mark_eV": null, "upper_mark_eV": -1.5}, "Mn 3d": {"electrons_per_atom": 5.2, "centre_eV": -3.31, "lower_mark_eV": -4.1, "upper_mark_eV": -1.7}, "Se 4p": {"electrons_per_atom": 4.9, "centre_eV": -2.19, "lower_mark_eV": -3.7, "upper_mark_eV": -1.0}}, "states_at_the_fermi_level_per_eV_per_atom": 0.16, "mean_states_per_eV_per_atom_in_ranges_from_the_fermi_level": {"−1.5 to 0 eV": 0.48, "−0.3 to 0 eV": 0.23, "0 to 0.3 eV": 0.28, "0 to 1.5 eV": 0.056}, "shares_at_the_fermi_level_percent": {"Se 4p": 69, "Mn 3d": 22, "Y 4d": 4, "the rest": 4}, "states_at_the_fermi_level_per_eV_per_atom_of_its_element": {"Y 4d": 0.039, "Mn 3d": 0.42, "Se 4p": 0.22}}, "ground_state": {"method": "r²SCAN", "program": "our DFT code", "energy_above_hull_meV_per_atom": 41, "magnetic_order": "ferromagnetic"}, "notes_on_the_results": {"notes": ["Part of Y 4d lies far down, among the s bands, which pull its lower mark down to −11.5 eV, and can pull its centre too, which comes out at −3.31 eV, so neither is given as a value.", "Within 1.5 eV of the Fermi level the density of states, per eV and atom and averaged over about 0.1 eV, is highest (1.12) at the lower end of that range. Unaveraged, it is under 0.002, as in a gap or a very light band, from about +0.33 to +1.63 eV.", "The remaining notes are on the crystal's structure and ground state.", "The ground state's Fermi level lies about 0.3 eV below a gap of about 1.3 eV, with 1 hole between them for every 12 atoms."]}, "run_times": {"this_property": ["Our DFT code, r²SCAN single point with density of states (12 atoms, 180 k-points, 1,440-point k-mesh for the density of states, spin-polarised): 3.1 min on 16 vCPUs (Intel Xeon)."]}}